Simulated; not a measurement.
{"what": "the O 1s and Si 2p XPS lines at a defect", "defect": "one of the stack's own Si–Si bonds", "passivant": "H and OH", "place": "1.9 Å into the Si from interface 1, Si(001) under SiO₂", "stack": "SiO₂ on Si(001) (model 2)", "series": ["XPS lines: the passivants of one bond (at Si5–Si120, one of the stack's own Si–Si bonds) in a stack of SiO₂ on Si(001) (model 2), by the passivant"], "model": "The clean cell has 257 atoms and is 12.2 × 12.2 Å in the plane. It repeats 18 Å of Si and 12 Å of amorphous SiO₂, with no vacuum. In the plane the Si has r²SCAN's lattice constant (a = 5.444 Å). The film is one small, fully bonded network of about 2.2 g/cm³, which stands in for the glass. The channel's atoms with one, two and three bonds to O number 5, 4 and 3 at interface 1, and 3, 4 and 5 at interface 2. The cell is one of 48 networks that were annealed by switching bonds under a model of springs, with six H atoms on chosen sorts of site. The learned potential PET-MAD relaxed the lowest, and r²SCAN chose among eight for a low energy, a clean gap, a small field in the channel and a usual density. The cell was aged until 47 anneals and pushes with PET-MAD proposed nothing that r²SCAN put 0.01 eV lower. r²SCAN then relaxed its atoms and its period. A real interface has many local structures, and this is only one.", "method": "XPS binding energies by ΔSCF in VASP 6.6.1, with plane waves to 420 eV and PAW potentials, in the screened hybrid HSE06, the meta-GGA r²SCAN and the GGA PBEsol, each self-consistent. A binding energy is the total energy with one core electron taken from one atom, less the ground state's, with the atoms held. The valence electrons relax about the hole. The hole is spherical and has no spin, and the other core electrons are frozen, so there are no multiplets, spin–orbit splittings, satellites or widths. The structures were relaxed beforehand in our DFT code's HSE06. The runs have the one k-point (¼, ¼, ¼). The electron leaves the cell, and the hole's periodic images are removed by this study's own solution of Komsa and Pasquarello's model, with the layers' calculated optical permittivities. That leaves a lone hole at its nearest interface, with the thick layer on each side going on for ever, and with any layer of under 8.5 Å between them as it is. No layer has free carriers. The defect has the lowest form that a search found near its site, from starts that were built by rule or proposed by learned potentials. It's named as it was built, and its bonds show what it became. Only a few of the added and near atoms have a hole. Most near ones were picked for a bond to an added atom or for the largest change of their potential in our DFT code, so they aren't typical. Each charge has the spin that a search for lower electronic states found in our DFT code, and keeps it with the hole. Of the charges that stayed at the defect, those given are up to three that HSE06 has lowest as the Fermi level crosses the gap of Si, with the one at its top, and the neutral one of a bare O vacancy. None under −4 was tried, and those over +4 only for some impurities and added protons. The defect's own images are removed by that model too, with static permittivities, and its cell is lined up with the clean stack at the far atoms. The PAW files are H, O and Si_GW. VASP's warning from BRMIX comes once, as a charged cell's run starts from neutral atoms' densities, and is harmless there. Where mixing didn't settle, a run went on by direct minimisation, and any error from FEXCP is that first try's.", "known_errors": "Against measurements, this study's HSE06 values (r²SCAN's at metals) were off on average by 0.32 eV (28.4%) in 55 shifts of atoms at interfaces or defects (with the right sign in 50 of the 51 of 0.3 eV or more), 0.33 eV (12.1%) in 16 shifts between layers (with the right sign in 16 of the 16 of 0.3 eV or more) and 0.42 eV (42% of a typical shift of 1 eV) in 38 lines counted from another element's or from a metal's Fermi level. Our marks are 25% with nine right signs in ten for each of the first two groups, and 0.5 eV for the third. By those, the first misses. Without GeO₂'s values, whose miss led us to change Ge's PAW file, the first group was 0.29 eV (26.6%) off, and the first misses. 49 more measured values have no calculated one. A measured peak's assignment to a bonding is itself often inferred, and some were measured on another shell, as Ga's and Ge's 3d. Of the shifts in the first two groups, O's 12 were 0.50 eV (32.1%) off; Si's 36 were 0.20 eV (10.8%) off. As a test of the frozen core, HSE06's shifts between gas molecules were set against all-electron ΔSCF in PySCF: O 1s was, on average over 15 shifts, 0.02 eV (1%) off; Si 2p was, on average over 5 shifts, 0.26 eV (12%) too large. In r²SCAN, a cell of twice the area moved six shifts in three clean stacks by up to 0.04 eV (4% of a shift of 1 eV), and a 4 × 4 mesh of k-points by up to 0.01. A shift between two layers includes this model's interface dipole. Its error can only be judged from the band offsets, which have the functional's own error too. In our DFT code's HSE06 its barrier for holes from Si into amorphous SiO₂, as a mean over its interfaces, is 0.73 eV (16%) under the median of 4 laboratories' measurements. Over this study's defects the size checks average 0.02, 0.03 and 0.07 eV at charges 0, ±1 and ±2 (about 9, 3 and 6% of the initial-state changes), though far-reaching forms have none. At ±3 and ±4, where few have one, the correction for the defect's images averages 0.4 eV (25%). No higher charge has one, so those are the least sure. ", "conventions": "A shift is positive where the binding energy is higher, and counts from a layer's mean line in the clean stack: O 1s from that of the amorphous SiO₂ and Si 2p from that of the Si. A mean line is that of the layer's regular inner atoms, with their mean initial state and the mean screening of up to three of them. A shift's initial-state part is that of the core's Kohn–Sham level in the ground state, and its final-state part is the rest, which comes from how the hole is screened. Each binding energy is calculated as a difference from the same line in a gas, and put on an absolute scale by the measured O 1s at 539.9 eV in H₂O (as given in Huang, J. Chem. Theory Comput., 20, 7990, 2024) and Si 2p at 107.3 eV in SiH₄ (as given in Ozaki, arXiv:1607.05544, 2016). A shift uses no measured value. The valence edge of Si is its bulk's, at the layer's middle in the clean stack, in each functional's own bands, and a crystal's includes spin–orbit coupling. Its distance from this cell's last filled level is our DFT code's, with r²SCAN's for PBEsol. A measurement from the Fermi level is higher by that level's height over the edge. An IAO charge is an atom's charge in our DFT code's intrinsic atomic orbitals, in HSE06, without the hole. Atoms keep their numbers in the clean stack. A depth counts from the plane that divides two layers, which an interface's own atoms can lie on either side of. Both interfaces are Si(001) under SiO₂. Added atoms follow the last. A change is an atom's binding energy with the defect, less its own in the clean stack. Places in Å count from the defect's centre, with z across the layers.", "mean_lines_of_the_clean_stack": [{"line": "Si 2p", "layer": "Si", "inner_atoms": 90, "of_which_a_hole_counts_in_the_mean": 1, "shift_eV": "the zero", "Si 2p binding energy from the valence edge of Si, eV": {"HSE06": 99.14, "r²SCAN": 99.29, "PBEsol": 99.61}, "standard_deviation_of_their_initial_state_shifts_in_PBEsol_eV": 0.09, "slope_of_the_layer's_initial_state_shifts_along_z_in_PBEsol_eV_per_nm": -0.01, "part of the line that is screening by the other layers, in the continuum model, eV": 0.02}, {"line": "Si 2p", "layer": "amorphous SiO₂", "inner_atoms": 15, "of_which_a_hole_counts_in_the_mean": 3, "shift_eV": {"HSE06": 4.08, "r²SCAN": 4.19, "PBEsol": 3.8}, "Si 2p binding energy from the valence edge of Si, eV": {"HSE06": 103.22, "r²SCAN": 103.48, "PBEsol": 103.42}, "standard_deviation_of_their_initial_state_shifts_in_PBEsol_eV": 0.16, "slope_of_the_layer's_initial_state_shifts_along_z_in_PBEsol_eV_per_nm": 0.08, "part of the line that is screening by the other layers, in the continuum model, eV": -0.25}, {"line": "O 1s", "layer": "amorphous SiO₂", "inner_atoms": 32, "of_which_a_hole_counts_in_the_mean": 3, "shift_eV": "the zero", "O 1s binding energy from the valence edge of Si, eV": {"HSE06": 532.24, "r²SCAN": 532.57, "PBEsol": 532.74}, "standard_deviation_of_their_initial_state_shifts_in_PBEsol_eV": 0.11, "slope_of_the_layer's_initial_state_shifts_along_z_in_PBEsol_eV_per_nm": 0.08, "part of the line that is screening by the other layers, in the continuum model, eV": -0.23}], "the_same_atoms_in_the_clean_stack": [{"atom": "Si120", "place": "2.6 Å into the Si from interface 1", "bonds_angstrom": {"O256": 1.694, "Si109": 2.358, "Si107": 2.373, "Si5": 2.438}, "iao_charge": 0.48, "Si 2p shift, eV": {"HSE06": 1.04, "r²SCAN": 1.03, "PBEsol": 0.9}, "parts_of_PBEsol's_shift_eV": {"initial_state": 0.67, "final_state": 0.23}}, {"atom": "Si5", "place": "1.3 Å into the Si from interface 1", "bonds_angstrom": {"O226": 1.615, "O238": 1.634, "Si111": 2.421, "Si120": 2.438}, "iao_charge": 1.03, "Si 2p shift, eV": {"HSE06": 1.71, "r²SCAN": 1.74, "PBEsol": 1.54}, "parts_of_PBEsol's_shift_eV": {"initial_state": 0.9, "final_state": 0.64}}, {"atom": "O202", "place": "2.5 Å into the amorphous SiO₂ from interface 1", "bonds_angstrom": {"Si1": 1.616, "Si170": 1.618}, "bond_angles_degrees": [161], "iao_charge": -0.92, "O 1s shift, eV": {"HSE06": -0.09, "r²SCAN": -0.08, "PBEsol": -0.08}, "parts_of_PBEsol's_shift_eV": {"initial_state": 0.06, "final_state": -0.14}}], "with_the_defect": [{"charge": "0", "net_spin_moment_mu_B": 0, "Fermi levels at which our DFT code's HSE06 has it lowest of the charges that stayed at the defect, in eV over the valence edge of Si where that layer comes nearest, in a gap of 1.13 eV": [0.0, 1.13], "place": "0.6 Å into the Si from interface 1", "new_bonds_angstrom": {"Si5–O259": 1.64, "Si120–H258": 1.46, "O259–H260": 0.96}, "broken_bonds_angstrom": {"Si5–Si120": 3.87}, "atoms_with_a_hole": [{"atom": "O259", "which": "added", "place": "0.3 Å into the amorphous SiO₂ from interface 1", "bonds_angstrom": {"H260": 0.965, "Si5": 1.645}, "bond_angles_degrees": [114], "iao_charge": -0.85, "O 1s shift, eV": {"HSE06": -0.61, "r²SCAN": -0.62, "PBEsol": -0.68}, "parts_of_PBEsol's_shift_eV": {"initial_state": 0.0, "final_state": -0.68}}, {"atom": "Si120", "which": "bonded to the added H", "place": "2.6 Å into the Si from interface 1", "bonds_angstrom": {"H258": 1.465, "O256": 1.661, "Si107": 2.374, "Si109": 2.381}, "iao_charge": 0.69, "Si 2p shift, eV": {"HSE06": 0.99, "r²SCAN": 1.03, "PBEsol": 0.87}, "parts_of_PBEsol's_shift_eV": {"initial_state": 0.35, "final_state": 0.52}, "change_eV": {"HSE06": -0.05, "r²SCAN": 0.0, "PBEsol": -0.03}, "parts_of_PBEsol's_change_eV": {"initial_state": -0.32, "final_state": 0.29}}, {"atom": "Si5", "which": "bonded to the added O", "place": "0.6 Å into the Si from interface 1", "bonds_angstrom": {"O226": 1.6, "O238": 1.612, "O259": 1.645, "Si111": 2.372}, "iao_charge": 1.45, "Si 2p shift, eV": {"HSE06": 2.31, "r²SCAN": 2.39, "PBEsol": 2.1}, "parts_of_PBEsol's_shift_eV": {"initial_state": 0.99, "final_state": 1.11}, "change_eV": {"HSE06": 0.6, "r²SCAN": 0.65, "PBEsol": 0.56}, "parts_of_PBEsol's_change_eV": {"initial_state": 0.09, "final_state": 0.47}}, {"atom": "O202", "which": "3.9 Å from the defect's centre", "place": "2.5 Å into the amorphous SiO₂ from interface 1", "bonds_angstrom": {"Si170": 1.641, "Si1": 1.644}, "bond_angles_degrees": [158], "iao_charge": -0.92, "O 1s shift, eV": {"HSE06": 0.21, "r²SCAN": 0.22, "PBEsol": 0.22}, "parts_of_PBEsol's_shift_eV": {"initial_state": 0.56, "final_state": -0.34}, "change_eV": {"HSE06": 0.3, "r²SCAN": 0.3, "PBEsol": 0.3}, "parts_of_PBEsol's_change_eV": {"initial_state": 0.5, "final_state": -0.2}}], "near_atoms_angstrom": {"Si5": [0.73, 0.15, -0.04], "O226": [-0.39, 0.75, 0.94], "O238": [0.11, -1.19, -0.69], "H258": [-1.92, 0.4, -0.7], "O259": [1.94, -0.47, 0.89], "H260": [1.87, -0.26, 1.82], "Si153": [-1.36, 1.71, 1.76], "Si111": [1.75, 1.46, -1.73], "Si128": [0.99, -2.56, -1.03], "Si120": [-2.62, 0.17, -1.97], "O215": [-2.87, 1.15, 1.77], "O211": [-1.36, 3.16, 1.07], "O202": [1.99, 1.08, 3.12], "Si109": [-1.55, -1.49, -3.29], "O207": [0.07, -0.42, 4.0], "Si127": [3.8, 1.39, -0.51], "Si170": [0.56, 1.11, 3.94], "O254": [3.62, 1.78, 1.09], "O256": [-4.14, -0.3, -1.47], "Si1": [3.51, 1.52, 2.69], "Si107": [-2.7, 2.23, -3.15], "Si168": [4.59, -0.88, -0.83], "O221": [3.33, -3.32, 1.13], "O243": [4.61, 0.43, 3.17], "Si115": [-5.6, -0.77, -2.12]}, "PBEsol's initial-state changes of the near atoms' lines, with no hole, eV": {"Si5 2p": 0.09, "O226 1s": 0.19, "O238 1s": -0.16, "Si153 2p": 0.21, "Si111 2p": -0.01, "Si128 2p": -0.12, "Si120 2p": -0.32, "O215 1s": 0.1, "O211 1s": 0.07, "O202 1s": 0.5, "Si109 2p": 0.01, "O207 1s": 0.23, "Si127 2p": -0.16, "Si170 2p": 0.26, "O254 1s": 0.05, "O256 1s": -0.23, "Si1 2p": 0.2, "Si107 2p": -0.11, "Si168 2p": -0.15, "O221 1s": -0.07, "O243 1s": 0.12, "Si115 2p": -0.36}}], "agreement_of_the_functionals_on_the_changes": {"margin": 0.1, "all methods": {"on_each_atom's_sign": {"agree": 2, "disagree": 0, "too_close_to_tell": 1}, "on_each_pair's_order": {"agree": 3, "disagree": 0}}, "r²SCAN against HSE06": {"on_each_atom's_sign": {"agree": 2, "disagree": 0, "too_close_to_tell": 1}, "on_each_pair's_order": {"agree": 3, "disagree": 0}, "mean_difference": 0.0333, "mean_absolute_difference_as_percent_of_the_mean_size": 10.5, "mean_absolute_difference_in_changes_between_atoms_as_percent_of_their_mean_size": 7.7}, "PBEsol against HSE06": {"on_each_atom's_sign": {"agree": 2, "disagree": 0, "too_close_to_tell": 1}, "on_each_pair's_order": {"agree": 3, "disagree": 0}, "mean_difference": -0.00667, "mean_absolute_difference_as_percent_of_the_mean_size": 6.3, "mean_absolute_difference_in_changes_between_atoms_as_percent_of_their_mean_size": 9.2}}, "median minutes for one hole on 32 CPUs, with each functional starting from the last one's orbitals": {"PBEsol": 4.2, "r²SCAN": 5.1, "HSE06": 20.2}, "run_times": ["single points of the ground state in VASP, in PBEsol, then r²SCAN, then HSE06, 2 runs (257 to 260 atoms): 2,164 to 2,436 s each on 32 vCPUs (AMD EPYC).", "single points with a core hole in VASP, in PBEsol, then r²SCAN, then HSE06, 14 runs (257 to 260 atoms): 1,223 to 2,345 s each on 32 vCPUs (AMD EPYC, Intel Xeon)."]}